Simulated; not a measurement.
{"formula": "MgF2", "space_group": "P4_2/mnm", "property": "point defect", "of": {"defect": "Cl on F's site"}, "method": {"name": "HSE06 supercell at one k-point, with the atoms relaxed from where r²SCAN left them after a search in PBEsol, and corrected for its size, with r²SCAN's changes of energy in a larger supercell of 192 atoms", "program": "VASP 6.6.1, with our DFT code for the band gap and the permittivities, and pydefect 0.10.1 for the correction", "known_error": "This sort of defect wasn't checked systematically, but donors' levels deeper than 0.1 eV were 0.3 eV from measured ones on average, and anion vacancies' 0.5 eV; those tests had no larger supercell and no relaxation in the hybrid."}, "notes": ["Charges from +4 to −2 were calculated, in a supercell of 78 atoms whose images lie 9.7 Å apart. There, at one mean-value k-point, away from Γ, VASP relaxed 33 defect structures with PBEsol, and then, with r²SCAN, the best at each charge that the defect held. A relaxation stops, often at its first step in the second functional, once it is predicted to gain under 4 meV more in the first or 8 meV in the second, and that gain is counted. One that runs out of steps may have up to 50 meV left. The size correction (after Kumagai and Oba) uses a static permittivity of 4.6 to 5.4 by axis.", "An electron that might trap itself beside it wasn't sought. Only the nearest neighbours are listed, so longer bonds may be left out.", "The remaining notes are on the crystal's structure and ground state.", "The gap of a halide in r²SCAN is typically 25 to 35% too narrow, by our tests."], "caution": "Some of these results are doubtful; see the notes after them.", "structure": {"cell": {"a": 4.622, "c": 3.046}, "sites": [["Mg", "2a", 0, 0, 0], ["F", "4f", 0.3029, 0.3029, 0]], "relaxed_in": "r²SCAN", "starting_structure": "a measured one from the Crystallography Open Database"}, "values": {"host_band_gap_eV": 9.47, "stable_charges": [2, 0], "further_charges_may_be_stable": true, "transition_levels": [{"charges": "+2/0", "above_valence_band_eV": 1.46, "below_conduction_band_eV": 8.02}]}, "ground_state": {"method": "r²SCAN", "program": "our DFT code", "energy_above_hull_meV_per_atom": 0, "magnetic_order": "none"}, "notes_on_the_results": {"notes": ["VASP then relaxed the perfect cell and five of the defect's structures in HSE06, on the same lattice. The perfect cell's atoms hardly moved. The valence-band top is the perfect cell's highest level, moved by r²SCAN's step from its k-point to the true top, and the gap of 9.5 eV is HSE06's by our DFT code.", "With r²SCAN, VASP also relaxed the states that are stable or nearly so in a larger supercell, of 192 atoms whose images lie 13.1 Å apart, and corrected them likewise. That changed their energies by +0.12 eV at +3, +0.13 eV at +2, +0.06 eV at +1 and +0.01 eV at 0. HSE06 wasn't run in that cell, and its energies at those charges are given the same changes.", "As the Fermi level rises through the gap, the defect's charge goes from +2 to 0. (+2/0) lies 1.46 eV above the valence-band top and 8.02 eV below the conduction-band bottom. It takes more than one electron at once, but there the charge +1 lies 0.00 eV higher, so near that a negative U isn't shown. No negative state was found to be stable in the gap.", "Counting from the valence-band top, the study from r²SCAN's energies, in the same gap, has (+3/+2) at 0.09 eV; (+2/+1) at 1.11 eV; (+1/0) at 1.62 eV.", "At a charge of 0, it has 3 Mg at 2.25 to 2.29 Å, where F had 3 Mg at 1.99 Å. At a charge of +2, it has 2 F at 1.82 Å, where F had 3 Mg at 1.99 Å, and lies 1.9 Å off the site, and one Mg atom has moved 1.8 Å away from the defect's site.", "At a charge of +4 it can rearrange, but the best such structure that was found misses being stable by 0.68 eV where it comes nearest: it has 2 F at 1.62 Å, where F had 3 Mg at 1.99 Å, and lies 1.6 Å off the site, and one Mg atom has moved 2.3 Å away from the defect's site.", "The defect's own relaxation in HSE06 gained 0.12 eV at +4, 0.05 eV at +3, 0.03 eV at +2, 0.00 eV at +1 and 0.00 eV at 0.", "The following capture's numbers are only for information, and aren't settled, since one of its two states isn't counted as stable. At a charge of +2 the defect can capture an electron from the conduction-band bottom, which frees 8.02 eV. The atoms then rearrange, by 14.4 amu^½ Å in mass-weighted distance, and give 5.57 eV to phonons, so the emission peaks at 2.45 eV. Of that relaxation, 0.50 eV is the correction for the cell's size, mostly for the ions' polarisation beyond it. The motion and its forces are only those within the cell. An atom moves by 1.5 Å or more, so that distance is too long if a like site lies nearer. By the forces that set off that motion, the phonons' mean energy is 53 meV, and so the Huang–Rhys factor is 104. That makes the band 1.28 eV wide at half its height in the cold, and 1.46 eV at 300 K. The two states' parabolas cross 0.27 eV up, which is the classical barrier to capture without light. Any error in HSE06's gap passes into these energies. This capture is at the level (+2/+1), 1.46 eV above the valence-band top and 8.02 eV below the conduction-band bottom. That isn't among the levels above, since the state at a charge of +1 misses being stable by 0.00 eV where it comes nearest. In that state, with one unpaired electron and 78% of the atoms' spin on one Cl, it has 3 Mg at 2.33 to 2.41 Å and 7 F at 2.73 to 2.82 Å, where F had 3 Mg at 1.99 Å and 7 F at 2.58 to 2.81 Å.", "In the study in r²SCAN, the last hole at a charge of +2 is bound hardly more deeply, if at all, than one that traps itself in the perfect crystal, which gains 1.42 eV with its self-interaction avoided. So it may belong or pass to the host, and that charge may not be stable. HSE06 often makes so wide a gap too narrow, by a few tenths of an eV or, in the widest, by over 2 eV, so levels may lie further from one edge or both than is given, and one just inside the true gap may be missed."]}, "run_times": {"this_property": ["Our DFT code, r²SCAN single point (6 atoms, 128 k-points): 5 s on 4 vCPUs (Intel Xeon).", "Our DFT code, HSE06 single point with band energies (6 atoms, 108 k-points, bands at 3 k-points): 8 s on 16 vCPUs (Intel Xeon).", "Our DFT code, r²SCAN single point with band energies (6 atoms, 490 k-points, bands at 4 k-points): 4 s on 4 vCPUs (AMD EPYC 9R45).", "Our DFT code, r²SCAN DFPT Γ-point phonons, permittivity and Born charges with their ground state (6 atoms, 128 k-points, 128-point k-mesh for the density and further k-points of its own for the field's response): 30 s on 4 vCPUs (Intel Xeon).", "pydefect, finite-size charge corrections, 43 runs: 1 to 4 s each on 4 vCPUs, summing to 1.9 min.", "Its runs, timed or not, include those on the perfect crystal, and the semilocal search for the defect's structures."]}}